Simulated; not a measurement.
{"formula": "La2Ni2O5", "space_group": "C2/c", "property": "electronic permittivity and Born charges", "method": {"name": "HSE06 perturbation theory, with the ions held, on the structure from r²SCAN+U (U = 2.4 eV on Ni), in its magnetic order", "program": "dft", "known_error": "In our tests of HSE06 on 15 magnetic insulators, beside four in which it gave no value or didn't finish, the electronic permittivity was typically 6% from the measured one, and no crystal's mean error was much over 10%, except in two compounds of Eu, whose values were 20 and 51% too high."}, "notes": ["The indices and the reflectance, at normal incidence, hold well below the gap and above the vibrations, and the polarisability is by Clausius and Mossotti's relation. A single permittivity is a mean over directions, and the single index and the reflectance follow from the mean electronic permittivity. The principal indices are listed lowest first, and the birefringence is their spread.", "Tensors have x along a and y in the plane of a and b, and a Born tensor is that of the atom at its site's listed position, with a row for each direction of the field. An element's sites are numbered in the structure's order.", "The structure's stability wasn't tested in HSE06.", "The remaining notes are on the crystal's structure and ground state.", "In our tests on oxides of divalent Mn or Ni, the gap in r²SCAN with a U was mostly too narrow, by up to 1.8 eV.", "r²SCAN+U can choose the wrong magnetic order, or give one to a crystal that really has none."], "caution": "The crystal's structure or ground state is in some doubt; see the notes after the results.", "structure": {"cell": {"a": 7.843, "b": 7.814, "c": 7.506, "beta": 94.43}, "sites": [["La", "8f", 0.2484, 0.2382, 0.2493], ["Ni", "4a", 0, 0, 0], ["Ni", "4b", 0, 0.5, 0], ["O", "4e", 0, 0.5581, 0.25], ["O", "8f", 0.0314, 0.2327, 0.456], ["O", "8f", 0.2318, 0.0361, 0.9754]], "relaxed_in": "r²SCAN+U (U = 2.4 eV on Ni)", "starting_structure": "a calculated one from the Materials Project"}, "values": {"electronic_permittivity": 4.98, "refractive_index": 2.23, "principal_refractive_indices": [2.205, 2.217, 2.271], "birefringence": 0.065, "reflectance_below_the_gap": 0.145, "electronic_polarisability_Å3_per_formula_unit": 15.6, "electronic_permittivity_tensor": [[5.14, 0, -0.06], [0, 4.92, 0], [-0.06, 0, 4.87]], "born_charges_e": [{"site": "La", "mean": 4.3, "tensor": [[4.41, -0.13, -0.13], [-0.06, 3.8, -0.21], [-0.06, -0.11, 4.68]]}, {"site": "Ni1", "mean": 1.06, "tensor": [[1.91, 0.1, -0.45], [-0.09, 1.82, 0.51], [-0.37, 0.53, -0.56]]}, {"site": "Ni2", "mean": 2.1, "tensor": [[2.18, -0.12, 0.03], [0.04, 2.24, 0.06], [-0.03, 0.12, 1.87]]}, {"site": "O1", "mean": -2.45, "tensor": [[-2.83, 0, 0.07], [0, -2.17, 0], [0.08, 0, -2.35]]}, {"site": "O2", "mean": -2.32, "tensor": [[-2.25, -0.16, 0.05], [-0.27, -2.67, 0.09], [0.07, 0.08, -2.04]]}, {"site": "O3", "mean": -2.33, "tensor": [[-2.8, -0.3, 0.26], [-0.19, -2.07, 0.06], [0.16, -0.01, -2.11]]}]}, "ground_state": {"method": "r²SCAN+U", "program": "dft", "energy_above_hull_meV_per_atom": 92, "magnetic_order": "antiferromagnetic"}, "notes_on_the_results": {"notes": ["The remaining notes are on the crystal's structure and ground state.", "Another structure of this formula, one from the Materials Project in space group Ima2, lies 15 meV per atom below the crystal."]}, "run_times": {"this_property": ["HSE06 single point (18 atoms, 24 k-points, spin-polarised): 3.7 min on 16 vCPUs (AMD EPYC).", "HSE06 DFPT permittivity and Born charges with their ground state (18 atoms, 24 k-points, spin-polarised): 16 min on 16 vCPUs (AMD EPYC).", "Together these used 5.1 vCPU-hours."]}}